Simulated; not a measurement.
{"series": "Wet etching of Si(CH₃)₂F–OSiH₃, with 3 further water molecules", "what_changes": "the etchant", "about": "These values are gathered from the members' own records, and the series may have further members that aren't given here. A pair of members is compared in the methods that have both. The methods disagree on it if two put it in opposite orders, each by more than any stated margin, and it's otherwise too close to tell if one is within that margin. Signs are counted likewise. A percentage is null where the mean size is within the margin. Agreement between methods doesn't show that they're right.", "quantities": [{"quantity": "the free-energy barrier at 25 °C, in kJ/mol, as the largest rise from the separate reactants, their complex or an intermediate", "methods_and_checks": ["Each cluster is a free molecule, whose name gives the bond that breaks after a dash, or as atoms 1 and 2 of its SMILES, and one step's rate isn't a film's etch rate. The functionals' values are def2-TZVPD single points by PySCF 2.15.1, in SMD water unless another continuum is named, on B3LYP-D4's structures, which a learned potential proposed, and with B3LYP-D4's vibrations. Any CCSD(T) is Psi4 1.11's DLPNO, with MP2's correction to the basis limit and ωB97M-V's solvation. The separate reactants are the cluster alone, and the etchant with its waters, each at 1 mol/L but for water, which is pure. Every method's barrier is along the path whose top is the lowest found by ωB97M-V, though it may start from a minimum beside that path, and every method's highest free energy is on that same path, which needn't be the lowest by the other methods. These calculations missed their check against measurements. ωB97M-V's barriers are 13 kJ/mol (17%) off on average for molecules in water, and order 49 of 53 clearly different pairs rightly, but its differences are about as far off as the measured ones are large. Against films' etch rates it's 27 kJ/mol (30%) off for Si, Ge and their compounds, and 44 (54%) too low for metals' oxides. It orders only 24 of 35 clear pairs of films rightly, and wrongly makes nitride faster than silica in dilute HF, and Ge slower than Si in H₂O₂.", {"for": ["OH⁻", "H₃O⁺ (hydrolysis)", "water, helped by H₃PO₄"], "about": "Water's own path also runs in such a bath, so a barrier above water's doesn't mean that this etchant slows the step."}, {"for": ["H₃O⁺ (hydrolysis)"], "about": "H₃O⁺ has to stay beside the bond, and one of its own few waters attacks, so its barrier is probably higher than in a bath. "}, {"for": ["HF with H₃O⁺"], "about": "The etchant's parts start together, and the cost of bringing them together from a dilute bath is left out."}], "members": [{"member": "water", "note": "Associative.", "ωB97M-V": 94.8, "PBE0-D3(BJ)": 93.1, "r²SCAN-D4": 87.0, "LC-ωPBE-D3(BJ)": 93.9, "CCSD(T)": 105.1, "ωB97M-V in C-PCM": 104.4}, {"member": "OH⁻", "note": "Associative.", "ωB97M-V": 49.1, "PBE0-D3(BJ)": 54.2, "r²SCAN-D4": 46.5, "LC-ωPBE-D3(BJ)": 56.5, "CCSD(T)": 54.9, "ωB97M-V in C-PCM": 48.0}, {"member": "H₃O⁺ (hydrolysis)", "note": "Associative. Its record lists a doubt.", "PBE0-D3(BJ)": 99.4, "r²SCAN-D4": 95.4, "LC-ωPBE-D3(BJ)": 100.1, "ωB97M-V in C-PCM": 95.5}, {"member": "HF", "note": "Associative.", "ωB97M-V": 68.8, "PBE0-D3(BJ)": 71.6, "r²SCAN-D4": 64.7, "LC-ωPBE-D3(BJ)": 71.7, "CCSD(T)": 80.1, "ωB97M-V in C-PCM": 78.2}, {"member": "F⁻", "note": "Associative.", "ωB97M-V": 72.0, "PBE0-D3(BJ)": 75.2, "r²SCAN-D4": 64.9, "LC-ωPBE-D3(BJ)": 82.9, "CCSD(T)": 76.3, "ωB97M-V in C-PCM": 71.5}, {"member": "HF₂⁻", "note": "Associative.", "ωB97M-V": 69.0, "PBE0-D3(BJ)": 73.1, "r²SCAN-D4": 63.8, "LC-ωPBE-D3(BJ)": 76.7, "ωB97M-V in C-PCM": 70.5}, {"member": "HF with H₃O⁺", "note": "Direct. Its zero leaves out the coming together of HF and H₃O⁺ from a dilute bath, whose free energy is +21 kJ/mol by ωB97M-V at 1 mol/L, from three waters round each. Its record lists a doubt.", "ωB97M-V": 87.5, "PBE0-D3(BJ)": 92.4, "r²SCAN-D4": 87.3, "LC-ωPBE-D3(BJ)": 93.1, "ωB97M-V in C-PCM": 100.4}, {"member": "H₃PO₄", "note": "Associative.", "ωB97M-V": 89.8, "PBE0-D3(BJ)": 82.4, "r²SCAN-D4": 78.4, "LC-ωPBE-D3(BJ)": 86.0, "ωB97M-V in C-PCM": 96.0}, {"member": "water, helped by H₃PO₄", "note": "Associative.", "ωB97M-V": 90.7, "PBE0-D3(BJ)": 86.0, "r²SCAN-D4": 81.1, "LC-ωPBE-D3(BJ)": 86.0, "ωB97M-V in C-PCM": 92.8}]}, {"quantity": "the path's highest free energy above the separate reactants at 25 °C, in kJ/mol", "methods_and_checks": ["Each cluster is a free molecule, whose name gives the bond that breaks after a dash, or as atoms 1 and 2 of its SMILES, and one step's rate isn't a film's etch rate. The functionals' values are def2-TZVPD single points by PySCF 2.15.1, in SMD water unless another continuum is named, on B3LYP-D4's structures, which a learned potential proposed, and with B3LYP-D4's vibrations. Any CCSD(T) is Psi4 1.11's DLPNO, with MP2's correction to the basis limit and ωB97M-V's solvation. The separate reactants are the cluster alone, and the etchant with its waters, each at 1 mol/L but for water, which is pure. Every method's barrier is along the path whose top is the lowest found by ωB97M-V, though it may start from a minimum beside that path, and every method's highest free energy is on that same path, which needn't be the lowest by the other methods. These calculations missed their check against measurements. ωB97M-V's barriers are 13 kJ/mol (17%) off on average for molecules in water, and order 49 of 53 clearly different pairs rightly, but its differences are about as far off as the measured ones are large. Against films' etch rates it's 27 kJ/mol (30%) off for Si, Ge and their compounds, and 44 (54%) too low for metals' oxides. It orders only 24 of 35 clear pairs of films rightly, and wrongly makes nitride faster than silica in dilute HF, and Ge slower than Si in H₂O₂.", {"for": ["OH⁻", "H₃O⁺ (hydrolysis)", "water, helped by H₃PO₄"], "about": "Water's own path also runs in such a bath, so a barrier above water's doesn't mean that this etchant slows the step."}, {"for": ["H₃O⁺ (hydrolysis)"], "about": "H₃O⁺ has to stay beside the bond, and one of its own few waters attacks, so its barrier is probably higher than in a bath. "}, {"for": ["HF with H₃O⁺"], "about": "The etchant's parts start together, and the cost of bringing them together from a dilute bath is left out."}], "members": [{"member": "water", "ωB97M-V": 94.8, "PBE0-D3(BJ)": 93.1, "r²SCAN-D4": 87.0, "LC-ωPBE-D3(BJ)": 93.9, "CCSD(T)": 105.1, "ωB97M-V in C-PCM": 104.4}, {"member": "OH⁻", "ωB97M-V": 49.1, "PBE0-D3(BJ)": 54.2, "r²SCAN-D4": 46.5, "LC-ωPBE-D3(BJ)": 56.5, "CCSD(T)": 54.9, "ωB97M-V in C-PCM": 48.0}, {"member": "H₃O⁺ (hydrolysis)", "PBE0-D3(BJ)": 99.4, "r²SCAN-D4": 95.4, "LC-ωPBE-D3(BJ)": 100.1, "ωB97M-V in C-PCM": 95.5}, {"member": "HF", "ωB97M-V": 68.8, "PBE0-D3(BJ)": 71.6, "r²SCAN-D4": 64.7, "LC-ωPBE-D3(BJ)": 71.7, "CCSD(T)": 80.1, "ωB97M-V in C-PCM": 78.2}, {"member": "F⁻", "ωB97M-V": 72.0, "PBE0-D3(BJ)": 75.2, "r²SCAN-D4": 64.9, "LC-ωPBE-D3(BJ)": 82.9, "CCSD(T)": 76.3, "ωB97M-V in C-PCM": 71.5}, {"member": "HF₂⁻", "ωB97M-V": 69.0, "PBE0-D3(BJ)": 73.1, "r²SCAN-D4": 63.8, "LC-ωPBE-D3(BJ)": 76.7, "ωB97M-V in C-PCM": 70.5}, {"member": "HF with H₃O⁺", "ωB97M-V": 87.5, "PBE0-D3(BJ)": 92.4, "r²SCAN-D4": 87.3, "LC-ωPBE-D3(BJ)": 93.1, "ωB97M-V in C-PCM": 100.4}, {"member": "H₃PO₄", "ωB97M-V": 89.8, "PBE0-D3(BJ)": 82.4, "r²SCAN-D4": 78.4, "LC-ωPBE-D3(BJ)": 86.0, "ωB97M-V in C-PCM": 96.0}, {"member": "water, helped by H₃PO₄", "ωB97M-V": 90.7, "PBE0-D3(BJ)": 86.0, "r²SCAN-D4": 81.1, "LC-ωPBE-D3(BJ)": 86.0, "ωB97M-V in C-PCM": 92.8}]}, {"quantity": "the free energy of the whole reaction with the neutral reagent, between separate molecules with no explicit water at 25 °C, in kJ/mol", "methods_and_checks": ["Each cluster is a free molecule, whose name gives the bond that breaks after a dash, or as atoms 1 and 2 of its SMILES, and one step's rate isn't a film's etch rate. The functionals' values are def2-TZVPD single points by PySCF 2.15.1, in SMD water unless another continuum is named, on B3LYP-D4's structures, which a learned potential proposed, and with B3LYP-D4's vibrations. Any CCSD(T) is Psi4 1.11's DLPNO, with MP2's correction to the basis limit and ωB97M-V's solvation. The separate reactants are the cluster alone, and the etchant with its waters, each at 1 mol/L but for water, which is pure.", "Against eight measured equilibria, ωB97M-V's net reactions are 28 kJ/mol (109%) too favourable for the four in which HF replaces a borate's OH, and 6 (47%) off on average for the rest.", {"for": ["HF"], "about": "Against the NBS tables (Wagman et al., J. Phys. Chem. Ref. Data 11, Suppl. 2, 1982), ωB97M-V in SMD hydrates a lone HF 14 kJ/mol (43%) too weakly, and a water 4 kJ/mol (16%) too strongly, which by itself makes the side with HF too high."}], "members": [{"member": "water", "ωB97M-V": 5.1, "PBE0-D3(BJ)": 5.9, "r²SCAN-D4": 4.7, "LC-ωPBE-D3(BJ)": 7.3, "CCSD(T)": 7.5, "ωB97M-V in C-PCM": 5.5}, {"member": "HF", "ωB97M-V": -32.0, "PBE0-D3(BJ)": -29.9, "r²SCAN-D4": -34.8, "LC-ωPBE-D3(BJ)": -28.6, "CCSD(T)": -29.8, "ωB97M-V in C-PCM": -28.3}, {"member": "H₃PO₄", "ωB97M-V": 7.4, "PBE0-D3(BJ)": 7.5, "r²SCAN-D4": 8.3, "LC-ωPBE-D3(BJ)": 6.9, "CCSD(T)": 8.3, "ωB97M-V in C-PCM": 9.9}], "agreement": {"margin": 4.0, "all methods": {"on_each_member's_sign": {"agree": 3, "disagree": 0}, "on_each_pair's_order": {"agree": 2, "disagree": 0, "too_close_to_tell": 1}}, "PBE0-D3(BJ) against ωB97M-V": {"on_each_member's_sign": {"agree": 3, "disagree": 0}, "on_each_pair's_order": {"agree": 2, "disagree": 0, "too_close_to_tell": 1}, "mean_difference": 1.0, "mean_absolute_difference_as_percent_of_the_mean_size": 6.7, "mean_absolute_difference_in_changes_between_members_as_percent_of_their_mean_size": 5.1}, "r²SCAN-D4 against ωB97M-V": {"on_each_member's_sign": {"agree": 3, "disagree": 0}, "on_each_pair's_order": {"agree": 2, "disagree": 0, "too_close_to_tell": 1}, "mean_difference": -0.767, "mean_absolute_difference_as_percent_of_the_mean_size": 9.2, "mean_absolute_difference_in_changes_between_members_as_percent_of_their_mean_size": 9.4}, "LC-ωPBE-D3(BJ) against ωB97M-V": {"on_each_member's_sign": {"agree": 3, "disagree": 0}, "on_each_pair's_order": {"agree": 2, "disagree": 0, "too_close_to_tell": 1}, "mean_difference": 1.7, "mean_absolute_difference_as_percent_of_the_mean_size": 13.7, "mean_absolute_difference_in_changes_between_members_as_percent_of_their_mean_size": 9.9}, "CCSD(T) against ωB97M-V": {"on_each_member's_sign": {"agree": 3, "disagree": 0}, "on_each_pair's_order": {"agree": 2, "disagree": 0, "too_close_to_tell": 1}, "mean_difference": 1.83, "mean_absolute_difference_as_percent_of_the_mean_size": 12.4, "mean_absolute_difference_in_changes_between_members_as_percent_of_their_mean_size": 3.8}, "ωB97M-V in C-PCM against ωB97M-V": {"on_each_member's_sign": {"agree": 3, "disagree": 0}, "on_each_pair's_order": {"agree": 2, "disagree": 0, "too_close_to_tell": 1}, "mean_difference": 2.2, "mean_absolute_difference_as_percent_of_the_mean_size": 14.8, "mean_absolute_difference_in_changes_between_members_as_percent_of_their_mean_size": 8.4}}}]}